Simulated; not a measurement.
{"formula": "C9H4BrN3S2", "space_group": "P2_1/c", "property": "Bader charges", "method": {"name": "r²SCAN+rVV10, with Bader's analysis of the density", "program": "our DFT code", "known_error": "In our tests on over 100 crystals, our DFT code's and VASP's mean charges of an element differed by 0.01 e in the median, and by about 0.3 e at most, in perchlorates, where our DFT code's match a calculation with all the electrons."}, "notes": ["Sites are numbered by element in the order of the structure's list, and are given only where an element's atoms differ by 0.05 e or more.", "A Bader charge is not an oxidation state: in a salt it's usually smaller, and in an alloy it also counts how the atoms share the space.", "Our own script averages the atoms' charges, and gives any maximum of the density on a bond between two like atoms of a non-metal or metalloid to those atoms."], "caution": "The crystal's structure or ground state is in some doubt; see the notes after the results.", "structure": {"cell": {"a": 4.546, "b": 20.613, "c": 10.368, "beta": 90.7}, "sites": [["C", "4e", 0.0014, 0.0225, 0.2879], ["C", "4e", 0.0636, 0.5849, 0.6916], ["C", "4e", 0.0792, 0.0227, 0.8076], ["C", "4e", 0.2118, 0.0044, 0.377], ["C", "4e", 0.244, 0.2478, 0.6199], ["C", "4e", 0.2765, 0.5994, 0.7903], ["C", "4e", 0.3787, 0.2369, 0.2353], ["C", "4e", 0.432, 0.7137, 0.7197], ["C", "4e", 0.4275, 0.6606, 0.8009], ["H", "4e", 0.0892, 0.2233, 0.0646], ["H", "4e", 0.2855, 0.0376, 0.4518], ["H", "4e", 0.3064, 0.7159, 0.6306], ["H", "4e", 0.3378, 0.1921, 0.2861], ["N", "4e", 0.0283, 0.1225, 0.9065], ["N", "4e", 0.2769, 0.0151, 0.9033], ["N", "4e", 0.3416, 0.5545, 0.878], ["S", "4e", 0.2728, 0.0817, 0.9856], ["S", "4e", 0.3442, 0.1729, 0.5663], ["Br", "4e", 0.1732, 0.6053, 0.2113]], "relaxed_in": "r²SCAN+rVV10", "starting_structure": "a measured one from the Crystallography Open Database"}, "values": {"mean_charges_e": {"C": 0.2, "H": 0.1, "N": -1.32, "S": 0.91, "Br": -0.04}, "charges_of_unlike_sites_e": {"C1": -0.08, "C2": 0.54, "C3": 0.57, "C4": 0.58, "C5": -0.29, "C6": 0.66, "C7": 0.0, "C8": 0.0, "C9": -0.21, "N1": -1.34, "N2": -1.34, "N3": -1.27, "S1": 1.51, "S2": 0.3}, "mean_basin_volumes_Å3": {"C": 9.9, "H": 6.3, "N": 15.4, "S": 22.4, "Br": 35.2}}, "ground_state": {"method": "r²SCAN+rVV10", "program": "our DFT code", "energy_above_hull_meV_per_atom": 338, "magnetic_order": "none"}, "notes_on_the_results": {"notes": ["The remaining notes are on the crystal's structure and ground state.", "Its volume ends 6% smaller than in the measured structure from which it began. The calculation leaves out thermal and zero-point expansion.", "In our tests on crystals of molecules, so narrow a gap in r²SCAN+rVV10 was typically 25 to 40% narrower than HSE06's, which may itself be too narrow."]}, "run_times": {"this_property": ["Our DFT code, r²SCAN+rVV10 single point with Bader charges (76 atoms, 40 k-points): 48 s on 16 vCPUs (AMD EPYC)."]}}